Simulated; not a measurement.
{"formula": "YbMgNi4", "space_group": "F-43m", "property": "relaxed structure and formation energy", "method": {"name": "r²SCAN", "program": "our DFT code", "known_error": "On magnetic metals in our tests, it missed measured formation enthalpies by 0.08 eV per atom and volumes by 2% on average. Its competing phases and elements may have used any of our builds. Put on one zero, their energies agreed within 0.13 meV per atom in nine of ten, but about one magnetic run in fifty ended in another state."}, "notes": ["A learned potential took the relaxation's first steps, and DFT finished it. No distortion of lower symmetry was looked for, except any that an order of spins or orbitals brings, so the crystal may be unstable against one.", "The hull is built from a list of measured and predicted phases of these elements, in the same method. Most of those were relaxed by a learned potential and then loosely by DFT, which in a few left the potential's cell as it was.", "In our tests the cohesive energies of 22 transition metals missed by 0.4 eV per atom on average, and a compound carries its elements' errors in proportion.", "The states at the Fermi level are averaged over about 0.1 eV.", "The formation energy is relative to fcc Yb, hcp Mg and ferromagnetic fcc Ni.", "Our list of phases has no other structure of this formula, so none was compared.", "r²SCAN binds trivalent Yb too weakly, by about 0.6 eV for each Yb atom beyond its usual error, and divalent YbCl₂ by 0.4, in our tests against measurement. It also puts Yb's filled 4f levels too high, which narrows the gap of a compound of divalent Yb or closes it."], "caution": "Some of these results are doubtful; see the notes after them.", "structure": {"cell": {"a": 6.909}, "sites": [["Yb", "4a", 0, 0, 0], ["Mg", "4c", 0.25, 0.25, 0.25], ["Ni", "16e", 0.6242, 0.6242, 0.6242]], "relaxed_in": "r²SCAN", "before_relaxation": {"source": "a calculated one from the Alexandria database", "space_group": "F-43m", "cell": {"a": 6.926}, "sites": [["Yb", "4a", 0, 0, 0], ["Mg", "4c", 0.25, 0.25, 0.25], ["Ni", "16e", 0.6248, 0.6248, 0.6248]]}}, "values": {"formation_energy_eV_per_atom": -0.267, "energy_above_hull_meV_per_atom": 0, "cohesive_energy_eV_per_atom": 3.99, "band_gap_eV": 0.0, "states_at_fermi_level_per_eV_per_atom": 1.29, "unenhanced_sommerfeld_coefficient_mJ_per_K2_per_mol_of_atoms": 3.04, "density_g_per_cm3": 8.7, "volume_Å3_per_atom": 13.74, "magnetic_order": "ferromagnetic", "kind_of_order_is_decided_in_this_method": null, "net_moment_μB_per_formula_unit": 1.51, "formation_energy_with_spin_orbit_eV_per_atom": -0.286, "band_gap_with_spin_orbit_eV": 0.0, "states_at_fermi_level_with_spin_orbit_per_eV_per_atom": 1.51, "dimensions_of_bonding": 3, "is_polar": false, "nearest_neighbours_Å": {"Ni–Ni": 2.43, "Mg–Ni": 2.86, "Yb–Ni": 2.87}, "neighbours": {"Yb": "12 Ni at 2.87 Å and 4 Mg at 2.99 Å", "Mg": "12 Ni at 2.86 Å and 4 Yb at 2.99 Å", "Ni": "6 Ni (3 at 2.43 and 3 at 2.46 Å), 3 Mg at 2.86 Å and 3 Yb at 2.87 Å [icosahedron]"}, "lowest_mixture_of_other_formulas": [{"formula": "MgNi2", "space_group": "P6_3/mmc", "share_of_atoms": 0.5, "formation_energy_eV_per_atom": -0.167, "structure_is_from": "the Materials Project"}, {"formula": "YbNi2", "space_group": "Fd-3m", "share_of_atoms": 0.5, "formation_energy_eV_per_atom": -0.316, "structure_is_from": "the Materials Project"}], "energy_above_that_mixture_meV_per_atom": -26}, "notes_on_the_results": {"notes": ["The values with spin–orbit coupling rest on a further run, with no atom moved and the spins started along c. All the others leave it out. In our tests on six compounds, our DFT code and VASP differed by 0.01 eV per atom on average in the coupling's effect on the formation energy. The coupling's change in the states at the Fermi level is only rough, above all near a band's edge, since its tetrahedra aren't corrected for the bands' curvature.", "The relaxed crystal is itself among the listed phases, one built by analogy with a form of YMgNi₄.", "DFT often gives a metal weak moments that the real one lacks, so this one's may not be real.", "Spin–orbit coupling's change in the states at the Fermi level is so large that it may come from a sharp peak in the density of states, and is then unreliable.", "The search for the ground state has two passes, and its times and messages cover both. That descent is used where it ends clearly lower. The competing phases had no such descent, so a magnetic one may have a lower state too, which would raise the crystal against it.", "The filling of the orbitals can lower the symmetry, and so split sites and k-points that would be equivalent. The space group, polarity and names of k-points here are those of the structure with any slight distortion averaged out."]}, "run_times": {"relaxation_and_ground_state": ["The learned potential PET-OMat, first guess at the structure, which DFT may not use (6 atoms): 8 s on 4 vCPUs (AMD EPYC).", "Our DFT code, r²SCAN single point, 9 runs (spin-polarised): from 38 s (6 atoms, 432 k-points, light settings) to 4.0 min (12 atoms, 216 k-points, light settings) on 4 vCPUs (Intel Xeon), summing to 17 min.", "Our DFT code, r²SCAN single point (12 atoms, 500 k-points, spin-polarised): 12 min on 16 vCPUs (Intel Xeon).", "Our DFT code, r²SCAN relaxation, 2 runs (6 atoms, 8×8×8 k-mesh, spin-polarised, 4 steps): 4.1 to 4.5 min each on 4 vCPUs (Intel Xeon).", "Our DFT code, r²SCAN single point, 4 runs (light settings): from 5 s (6 atoms, 7×7×7 k-mesh) to 85 s (12 atoms, 256 k-points, spin-polarised) on 4 vCPUs (Intel Xeon), summing to 2.2 min.", "Our DFT code, r²SCAN single point (12 atoms, 256 k-points, spin-polarised, light settings): 27 s on 16 vCPUs (Intel Xeon).", "Our DFT code, r²SCAN search for the lowest filling of the orbitals (6 atoms, 5×5×5 k-mesh, spin-polarised): 50 s on 4 vCPUs (Intel Xeon).", "Our DFT code, r²SCAN relaxation, 3 runs (6 atoms, spin-polarised): from 42 s (8×8×8 k-mesh, 2 steps) to 2.7 min (8×8×8 k-mesh, 5 steps) on 4 vCPUs (Intel Xeon), summing to 5.7 min.", "Our DFT code, r²SCAN relaxation (12 atoms, 500 k-points, spin-polarised, 4 steps): 78 s on 16 vCPUs (Intel Xeon).", "Our DFT code, r²SCAN single point, 14 runs (light settings): from 10 s (6 atoms, 7×7×7 k-mesh) to 3.8 min (12 atoms, 216 k-points, spin-polarised) on 4 vCPUs (Intel Xeon), summing to 15 min.", "Our DFT code, r²SCAN single point with band energies (6 atoms, 10×10×10 k-mesh, bands at 369 k-points, spin-polarised): 1.9 min on 4 vCPUs (Intel Xeon).", "Our DFT code, r²SCAN single point with density of states (6 atoms, 6×6×6 k-mesh, 12×12×12 k-mesh for the density of states, spin-polarised): 54 s on 4 vCPUs (Intel Xeon).", "Our DFT code, r²SCAN+SOC single point with density of states (6 atoms, 6×6×6 k-mesh, 12×12×12 k-mesh for the density of states): 4.5 min on 4 vCPUs (Intel Xeon).", "Together these used 7.4 vCPU-hours."]}}